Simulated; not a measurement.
{"formula": "Na3PTe4", "space_group": "I-43m", "property": "relaxed structure and formation energy", "method": {"name": "r²SCAN+rVV10", "program": "dft"}, "notes": ["A learned potential took the relaxation's first steps, and DFT finished it. No distortion of lower symmetry was looked for, except any that an order of spins or orbitals brings, so the crystal may be unstable against one.", "The values with spin–orbit coupling rest on a further run, with no atom moved. All the others leave it out.", "The hull is built from a list of measured and predicted phases of these elements, in the same method. Most of those were relaxed by a learned potential and then loosely by DFT, which in a few left the potential's cell as it was.", "The formation energy is relative to bcc Na, black P (measured enthalpies usually start from red P or else from white P, which lies higher) and trigonal Te."], "caution": "Some of these results are doubtful; see the notes after them.", "values": {"formation_energy_eV_per_atom": -0.608, "energy_above_hull_meV_per_atom": 42, "cohesive_energy_eV_per_atom": 2.73, "band_gap_eV": 0.0, "states_at_fermi_level_per_eV_per_atom": 0.05, "unenhanced_sommerfeld_coefficient_mJ_per_K2_per_mol_of_atoms": 0.11, "density_g_per_cm3": 4.25, "volume_Å3_per_atom": 29.78, "magnetic_order": "none", "formation_energy_with_spin_orbit_eV_per_atom": -0.608, "band_gap_with_spin_orbit_eV": 0.0, "states_at_fermi_level_with_spin_orbit_per_eV_per_atom": 0.03, "dimensions_of_bonding": 3, "is_polar": false, "nearest_neighbours_Å": {"P–Te": 2.48, "Na–Te": 3.2}, "neighbours": {"Na": "8 Te (4 at 3.20 and 4 at 3.78 Å) [NaTe₈ triangular dodecahedron]", "P": "4 Te at 2.48 Å", "Te": "1 P at 2.48 Å and 6 Na (3 at 3.20 and 3 at 3.78 Å)"}, "shortest_distances_of_other_pairs_Å": {"Na–Na": 3.91, "Na–P": 3.91}, "lowest_mixture_of_other_formulas": [{"formula": "NaTe3", "space_group": "P-3c1", "share_of_atoms": 0.507, "formation_energy_eV_per_atom": -0.471, "structure_is_from": "the Materials Project"}, {"formula": "Na2Te", "space_group": "Fm-3m", "share_of_atoms": 0.36, "formation_energy_eV_per_atom": -1.104, "structure_is_from": "the Materials Project"}, {"formula": "NaP15", "space_group": "P-1", "share_of_atoms": 0.133, "formation_energy_eV_per_atom": -0.103, "structure_is_from": "the Materials Project"}], "energy_above_that_mixture_meV_per_atom": 42}, "structure": {"cell": {"a": 7.811}, "sites": [["Na", "6b", 0, 0.5, 0.5], ["P", "2a", 0, 0, 0], ["Te", "8c", 0.1831, 0.1831, 0.1831]], "relaxed_in": "r²SCAN+rVV10", "before_relaxation": {"source": "a guess, made by putting other elements into another crystal's structure, and relaxing or resizing it with learned potentials", "space_group": "I-43m", "cell": {"a": 7.855}, "sites": [["Na", "6b", 0, 0.5, 0.5], ["P", "2a", 0, 0, 0], ["Te", "8c", 0.1819, 0.1819, 0.1819]]}}, "notes_on_the_results": {"notes": ["The states at the Fermi level are averaged over about 0.1 eV. Its bands overlap so little that this average may be what gives it most of them, so they and the Sommerfeld coefficient are only rough.", "Another structure of this formula, one built by analogy with a form of Na₃PS₄, in space group P-42_1c, is level with the crystal, and has nearly the same volume.", "The relaxed crystal is itself among the listed phases, one built by analogy with a form of Na₃PSe₄.", "No moments survive from a start with parallel spins.", "Any gap is under 0.05 eV, as the valence and conduction bands touch or nearly do.", "With spin–orbit coupling it has no gap, as the valence and conduction bands touch. Without it there is none, as they touch.", "Its bands, in r²SCAN+rVV10, touch or overlap only slightly, and that functional can close a real gap."], "on_the_method": {"known_error": "On compounds with a large volume per atom in our tests, it missed measured formation enthalpies by 0.06 eV per atom and volumes by 1.7% on average. Its competing phases and elements may have used any of our builds. Put on one zero, their energies agreed within 0.13 meV per atom in nine of ten, but about one magnetic run in fifty ended in another state."}}, "run_times": {"relaxation_and_ground_state": ["The learned potential PET-MAD, first guess at the structure, which DFT may not use (8 atoms): 6 s on 4 vCPUs (Intel Xeon).", "r²SCAN+rVV10 single point, 4 runs (8 atoms): from 7 s (6×6×6 k-mesh, light settings) to 13 s (6×6×6 k-mesh, spin-polarised, light settings) on 4 vCPUs (Intel Xeon), summing to 40 s.", "r²SCAN+rVV10 relaxation (8 atoms, 6×6×6 k-mesh, 5 steps): 5 s on 16 vCPUs (Intel Xeon).", "r²SCAN+rVV10 single point with band energies, 3 runs (8 atoms, 6×6×6 k-mesh): from 8 s (bands at 9 k-points) to 18 s (bands at 50 k-points) on 4 vCPUs (Intel Xeon), summing to 39 s.", "r²SCAN+rVV10 single point with band energies (8 atoms, 6×6×6 k-mesh, bands at 132 k-points): 10 s on 16 vCPUs (Intel Xeon).", "r²SCAN+rVV10 single point with density of states (8 atoms, 5×5×5 k-mesh, 10×10×10 k-mesh for the density of states): 23 s on 4 vCPUs (Intel Xeon).", "r²SCAN+rVV10+SOC single point with density of states (8 atoms, 5×5×5 k-mesh, 10×10×10 k-mesh for the density of states): 39 s on 16 vCPUs (Intel Xeon).", "r²SCAN+rVV10+SOC single point with band energies (8 atoms, 5×5×5 k-mesh, bands at 9 k-points): 6 s on 16 vCPUs (Intel Xeon).", "Together these used 23 vCPU-minutes."]}}